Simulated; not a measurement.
{"formula": "La4SnCBi", "space_group": "Cmcm", "property": "magnetic ground state among collinear orders", "method": {"name": "r²SCAN", "program": "dft", "known_error": "On metals with no moment on V to Ni or in an f shell in our tests, it told rightly whether a magnet has a net moment or is an antiferromagnet in 4 of 7, gave moments to 7 of 18 that have no magnetic order, and made weak magnets' moments several times too large. Its competing phases and elements may have used any of our builds. Put on one zero, their energies agreed within 0.13 meV per atom in nine of ten, but about one magnetic run in fifty ended in another state."}, "notes": ["The moments are spins alone, and a site's is that within a sphere whose radius is about 0.4 of its atom's shortest bond.", "A label such as La1 counts that element's sites, in the structure's order.", "The values with spin–orbit coupling rest on a further run, with no atom moved and the spins started along c. All the others leave it out.", "The polarisation is averaged over about 0.1 eV."], "caution": "Some of these results are doubtful; see the notes after them.", "structure": {"cell": {"a": 7.185, "b": 17.278, "c": 7.177}, "sites": [["La", "4c", 0, 0.0779, 0.25], ["La", "4c", 0, 0.4108, 0.25], ["La", "8d", 0.25, 0.25, 0], ["Sn", "4c", 0, 0.889, 0.25], ["C", "4c", 0, 0.2713, 0.25], ["Bi", "4c", 0, 0.61, 0.25]], "relaxed_in": "r²SCAN", "starting_structure": "a calculated one from the Alexandria database"}, "values": {"magnetic_order": "ferromagnetic", "kind_of_order_is_decided_in_this_method": true, "net_moment_μB_per_formula_unit": 0.47, "magnetisation_T": 0.025, "site_moments_μB": {"La1": 0.14}, "spin_polarisation_at_fermi_level_percent": 34, "with_spin_orbit": {"net_spin_moment_μB_per_formula_unit": 0.41}, "without_it_on_the_same_k_points": {"net_spin_moment_μB_per_formula_unit": 0.4}, "list_of_orders": [{"order": "parallel spins", "energy_meV_per_magnetic_atom": 0}, {"order": "no moments", "energy_meV_per_magnetic_atom": 13.9}]}, "ground_state": {"method": "r²SCAN", "program": "dft", "energy_above_hull_meV_per_atom": 46}, "notes_on_the_results": {"notes": ["By their coarse meshes of k-points, the list's energies can be several meV off.", "DFT often gives a metal weak moments that the real one lacks, so this one's may not be real.", "This is the lowest state found from seven collinear starts. The list's distances and energies, per magnetic atom, are from rougher runs with fewer k-points, on the structure relaxed from parallel spins. With the full k-points, and relaxed only where that promised a gain, the best other state lies 9.5 meV per magnetic atom higher. Most of the moment lies outside the spheres of the atoms that count as magnetic, so these energies aren't couplings between those atoms' spins. The atoms that count as magnetic here are 1/4 of the La."]}}